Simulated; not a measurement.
{"formula": "La4P2SeCl", "space_group": "P2/m", "property": "plasma frequency and Fermi velocity", "method": {"name": "r²SCAN+rVV10", "program": "The DFT code and BoltzTraP2 26.3.1", "known_error": "In our tests on 28 metals, its plasma frequencies missed the measured ones by 13% in the median and were mostly too high, most of all in the magnets Fe and FeSn, at 1.7 and 2.6 times the measured."}, "notes": ["BoltzTraP2 interpolated the bands from 5244 irreducible k-points. The sums over the Fermi surface are at 300 K, without spin–orbit coupling. The plasma frequency is Drude's, unscreened. All electrons are taken to have one mean free path λ, which isn't calculated. Correlations that make electrons heavier are left out."], "structure": {"cell": {"a": 7.323, "b": 4.232, "c": 7.474, "beta": 109.13}, "sites": [["La", "2m", 0.2529, 0, 0.7708], ["La", "2n", 0.2379, 0.5, 0.2254], ["P", "1a", 0, 0, 0], ["P", "1e", 0.5, 0.5, 0], ["Se", "1f", 0, 0.5, 0.5], ["Cl", "1g", 0.5, 0, 0.5]], "relaxed_in": "r²SCAN+rVV10", "starting_structure": "a calculated one from the Alexandria database"}, "values": {"plasma_frequency_eV": 3.47, "rms_fermi_velocity_1e5_m_per_s": 5.52, "resistivity_times_mean_free_path_1e-16_ohm_m2": 23.7, "lowest_plasma_frequency_eV": 2.74, "highest_plasma_frequency_eV": 3.81, "resistivity_times_mean_free_path_along_best_axis_1e-16_ohm_m2": 20.1, "resistivity_times_mean_free_path_along_worst_axis_1e-16_ohm_m2": 35.5}, "ground_state": {"method": "r²SCAN+rVV10", "program": "dft", "energy_above_hull_meV_per_atom": 0, "magnetic_order": "none"}, "notes_on_the_results": {"notes": ["The plasma frequency is 3.81 eV at 10° from a, 3.75 along b and 2.74 at 10° from the normal to the ab plane, with a root mean square of 3.47. On their own k-mesh, these sums have 0.41 states per eV and atom at the Fermi level.", "The resistivity times λ is 20.1 × 10⁻¹⁶ Ω m² at 10° from a, 20.5 along b and 35.5 at 10° from the normal to the ab plane, with a harmonic mean of 23.7."]}, "run_times": {"this_property": ["r²SCAN+rVV10 single point with band energies, 10 runs (8 atoms, 224 k-points): from 12 s (bands at 100 k-points) to 80 s (bands at 1,921 k-points) on 16 vCPUs (Intel Xeon), summing to 6.2 min.", "BoltzTraP2, band interpolation and Boltzmann transport, 4 runs (8 atoms, 4 bands): from 4 s (100 irreducible k-points) to 26 s (1,921 irreducible k-points) on 4 vCPUs (Intel Xeon), summing to 42 s.", "BoltzTraP2, band interpolation and Boltzmann transport (8 atoms, 4 bands, 5,244 irreducible k-points): 52 s on 32 vCPUs (Intel Xeon).", "Together these used 2.2 vCPU-hours."]}}